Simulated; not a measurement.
{"formula": "RhGa", "space_group": "Pm-3m", "property": "relaxed structure and ground state", "method": {"name": "PBE", "program": "dft", "in_general": "The crystal is relaxed with density functional theory in a plane-wave PAW code, using PBE, a GGA functional, with spin. DFT starts from a learned potential's guess (PET-MAD or PET-OMat) where that lies near the starting structure, and from the starting structure too where the guess goes far. A few collinear magnetic orders are tried wherever a moment survives, and the relaxation keeps the starting symmetry unless such an order lowers it. All this is at 0 K, for perfectly ordered crystals, without zero-point energy, spin–orbit coupling, a Hubbard U or long-range dispersion forces."}, "values": {"volume_Å3_per_atom": 13.99, "density_g_per_cm3": 10.24, "formation_energy_eV_per_atom": -0.664, "band_gap_eV": 0.0, "magnetic_order": "none"}, "structure": {"cell": {"a": 3.036}, "sites": [["Rh", "1a", 0, 0, 0], ["Ga", "1b", 0.5, 0.5, 0.5]], "relaxed_in": "PBE", "starting_structure": "a measured one from the Crystallography Open Database", "before_relaxation": {"space_group": "Pm-3m", "cell": {"a": 3.003}, "sites": [["Rh", "1a", 0, 0, 0], ["Ga", "1b", 0.5, 0.5, 0.5]]}}, "measured": ["Measured at an unlisted temperature: a = 3.003 Å (Schulz et al., Journal of Phase Equilibria, 1991; COD 1540930). The relaxed volume is 3.3% larger."], "notes_on_the_results": {"notes": ["Relaxed RhGa: space group Pm-3m, 2 atoms in the primitive cell, 13.99 Å³ per atom, 10.24 g/cm³", "Neighbours: Rh has 8 Ga at 2.63 Å and 6 Rh at 3.04 Å. Ga has 8 Rh at 2.63 Å and 6 Ga at 3.04 Å.", "Formation energy: −0.664 eV per atom, from fcc Rh (space group Fm-3m) and α-Ga (space group Cmce).", "Magnetism: no moments. No lower state came from starting with parallel spins.", "Band gap (PBE): none, so it is a metal. The density of states at the Fermi level, averaged over about 0.1 eV, is 0.34 per eV per atom."]}, "run_times": {"this_calculation": ["PBE single point, 4 runs (2 atoms): from 4 s (500 k-points, spin-polarised) to 5 s (2,048 k-points, spin-polarised, light settings) on 4 vCPUs, summing to 19 s.", "PBE relaxation, 2 runs (2 atoms): 6 s (3,456 k-points, 5 steps) and 9 s (8,788 k-points, 4 steps) on 4 vCPUs.", "PBE single point with band energies (2 atoms, 1,458 k-points, bands at 248 k-points): 5 s on 4 vCPUs (Intel Xeon).", "Together these used 2.6 vCPU-minutes."]}}